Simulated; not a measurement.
{"material": "amorphous Ti₀.₉Hf₀.₁O₁.₂₂N₀.₅₂ on GaN", "family": "amorphous insulators on GaN and silicon carbide", "design": {"channel": "GaN", "host": "Ti", "guest": "Hf", "share": 0.1, "nitrogen": 0.3}, "what": "one cell of amorphous Ti₀.₉Hf₀.₁O₁.₂₂N₀.₅₂", "formula": "Hf4Ti35N20O48", "method": "Quenched from the melt with the learned potential PET-MAD, which also gave the vibrations, and relaxed with its cell in r²SCAN (our DFT code). The gap with vibrations is from one snapshot, so its difference from the gap at rest is noisy. A gap is at Γ. It passes over one filled level for every 20 anions, and up to as many empty ones that are spread over fewer than ten atoms. The optical permittivity is from r²SCAN in VASP.", "check_against_measurements": {"summary": "Barriers for holes were compared with 18 photoemission values from three groups, mostly of simple oxides on GaN. A change of insulator within one group's values was 0.63 eV off, against 1.03 eV for predicting no change, but among the metal oxides alone it was hardly better than predicting no change. Barriers for electrons failed the same check (1.6 eV off, no better than no change), and oxynitrides, the interface's own dipole and the other properties are unchecked.", "properties": {"barrier for holes": {"bar": "missed, with an error in a change of 0.63 eV, where 0.5 was allowed and predicting no change gives 1.03", "least_change_taken_as_resolved": "0.65 eV"}}, "failed": {"barrier for electrons": "an error in a change of 1.63 eV, against a bar of 0.50 and 1.60 for predicting no change"}}, "known_limit": "Against 12 measured cases on GaN and SiC, ten of this method's conduction edges were within about 0.8 eV, as often high as low. MgO's was about 3 eV too low, and that of an oxide of Al and Ti 1.5 eV too high. So a change in the barrier for electrons between insulators was no better than predicting none.", "caveats": ["By our own rule, a cell is partly crystallised if its cations' strongest Bragg peak is over half a perfect crystal's. Glassy ones have 0.15 to 0.4 of it, and some lie between.", "The hybrid's gaps of these glasses can miss those of real films by about 2 eV either way. Silica's is 9.9 eV against a measured 8.9 (Afanas'ev and Stesmans, 2000), and MgO's barriers on GaN are 2.3 eV for holes and 0.1 for electrons, against a measured 1.2 and 2.8 (Supardan and colleagues, 2019)."], "quench_ps": 15.0, "partly_crystallised": false, "gap_ev": {"r2scan": 2.527, "hse06": 3.467, "dielectric_dependent_pbe0": 3.452, "dielectric_dependent_pbe0_with_vibrations": 3.326}, "cations": {"Hf": {"anions_around": 6.5, "median_bond_angstrom": 2.149}, "Ti": {"anions_around": 5.514, "median_bond_angstrom": 1.966}}, "largest_force_left_ev_angstrom": 0.043, "structure_from_learned_potential": {"lattice_angstrom": [[10.852, 0.0, 0.0], [0.0, 10.852, 0.0], [0.0, 0.0, 10.852]], "sites_fractional": [["Ti", 0.8691, 0.5975, 0.1891], ["O", 0.1471, 0.9699, 0.5212], ["O", 0.9044, 0.4969, 0.8257], ["Ti", 0.6099, 0.1396, 0.3154], ["Ti", 0.8994, 0.6564, 0.8749], ["O", 0.4608, 0.149, 0.1885], ["N", 0.7913, 0.7551, 0.7417], ["Ti", 0.9245, 0.0666, 0.99], ["O", 0.7713, 0.0818, 0.3415], ["O", 0.7439, 0.649, 0.9497], ["O", 0.9571, 0.6702, 0.0508], ["O", 0.9555, 0.9064, 0.3485], ["O", 0.126, 0.5133, 0.1564], ["N", 0.1404, 0.0711, 0.0618], ["Ti", 0.2817, 0.1397, 0.1968], ["Hf", 0.3302, 0.8445, 0.2697], ["Ti", 0.7998, 0.368, 0.7312], ["O", 0.6306, 0.99, 0.1952], ["Ti", 0.4352, 0.0777, 0.7728], ["Ti", 0.6176, 0.4031, 0.293], ["O", 0.5079, 0.7676, 0.2544], ["Ti", 0.7064, 0.1005, 0.8313], ["Ti", 0.6488, 0.8269, 0.841], ["Ti", 0.2836, 0.0524, 0.4634], ["O", 0.9123, 0.9546, 0.1268], ["O", 0.4696, 0.4235, 0.1821], ["O", 0.7804, 0.4799, 0.3087], ["Ti", 0.7902, 0.2984, 0.0731], ["N", 0.1237, 0.5754, 0.8919], ["O", 0.5561, 0.5626, 0.334], ["N", 0.4398, 0.2282, 0.6858], ["N", 0.7974, 0.9528, 0.901], ["Ti", 0.9887, 0.2713, 0.5561], ["Ti", 0.591, 0.6031, 0.6421], ["O", 0.0148, 0.3747, 0.4133], ["Ti", 0.2363, 0.9314, 0.9831], ["O", 0.9263, 0.2118, 0.1478], ["N", 0.7196, 0.6116, 0.5121], ["N", 0.6975, 0.2385, 0.7072], ["Ti", 0.0361, 0.3421, 0.1404], ["Hf", 0.372, 0.3977, 0.7451], ["O", 0.6662, 0.3996, 0.9892], ["Hf", 0.7865, 0.906, 0.2564], ["Ti", 0.3276, 0.6137, 0.5365], ["Ti", 0.9082, 0.9227, 0.7669], ["Ti", 0.5232, 0.9985, 0.0623], ["O", 0.1323, 0.8255, 0.0783], ["Ti", 0.0708, 0.9261, 0.218], ["N", 0.2105, 0.0096, 0.2921], ["N", 0.2369, 0.4928, 0.4357], ["Ti", 0.1945, 0.1884, 0.9418], ["Ti", 0.1341, 0.6452, 0.0455], ["Ti", 0.8201, 0.7499, 0.5723], ["O", 0.8893, 0.4402, 0.1071], ["Ti", 0.7913, 0.0216, 0.5106], ["O", 0.4563, 0.4218, 0.9003], ["N", 0.0635, 0.3113, 0.9764], ["O", 0.8437, 0.3977, 0.567], ["O", 0.2723, 0.5589, 0.7035], ["O", 0.158, 0.2417, 0.5448], ["N", 0.7163, 0.8586, 0.4538], ["N", 0.8117, 0.1932, 0.9356], ["N", 0.5698, 0.9502, 0.7403], ["N", 0.5421, 0.124, 0.9296], ["N", 0.6096, 0.0741, 0.5098], ["O", 0.5759, 0.8606, 0.9878], ["N", 0.662, 0.2628, 0.1832], ["O", 0.2853, 0.0575, 0.8583], ["O", 0.2919, 0.6618, 0.1601], ["Ti", 0.1905, 0.3304, 0.4045], ["N", 0.5849, 0.2945, 0.413], ["O", 0.5241, 0.6179, 0.0456], ["Ti", 0.8761, 0.5186, 0.4475], ["O", 0.4641, 0.4945, 0.6001], ["O", 0.1954, 0.7349, 0.5851], ["O", 0.0178, 0.0294, 0.8515], ["O", 0.93, 0.891, 0.5804], ["O", 0.9809, 0.5974, 0.3096], ["O", 0.3173, 0.2457, 0.0355], ["O", 0.3717, 0.0011, 0.6178], ["O", 0.7627, 0.7214, 0.2346], ["O", 0.2634, 0.7957, 0.8667], ["O", 0.1682, 0.2786, 0.2349], ["O", 0.7984, 0.0348, 0.6859], ["O", 0.9732, 0.3009, 0.729], ["Ti", 0.4583, 0.6068, 0.1916], ["Ti", 0.1796, 0.608, 0.3062], ["O", 0.3328, 0.6831, 0.3801], ["N", 0.5041, 0.7361, 0.5449], ["O", 0.9578, 0.657, 0.5272], ["N", 0.1424, 0.783, 0.3203], ["Ti", 0.5793, 0.2316, 0.5783], ["O", 0.5504, 0.6778, 0.7977], ["Ti", 0.6103, 0.5489, 0.9167], ["Ti", 0.5185, 0.9242, 0.5672], ["Ti", 0.6088, 0.7174, 0.403], ["Hf", 0.5059, 0.294, 0.0476], ["N", 0.3594, 0.9441, 0.0984], ["O", 0.4118, 0.9463, 0.4045], ["O", 0.6722, 0.4875, 0.7494], ["O", 0.3203, 0.1991, 0.3812], ["Ti", 0.0748, 0.8284, 0.4853], ["O", 0.9228, 0.1365, 0.5072], ["O", 0.213, 0.3199, 0.7985], ["Ti", 0.1785, 0.6995, 0.7675], ["Ti", 0.0675, 0.4064, 0.8405], ["O", 0.0179, 0.7716, 0.7969]]}, "structure_after_r2scan": {"lattice_angstrom": [[11.178, 0.162, -0.194], [0.162, 10.844, -0.013], [-0.194, -0.013, 10.661]], "sites_fractional": [["Ti", 0.8543, 0.6019, 0.172], ["O", 0.1438, 0.9641, 0.5265], ["O", 0.9058, 0.49, 0.8143], ["Ti", 0.615, 0.1409, 0.3124], ["Ti", 0.8982, 0.6482, 0.8745], ["O", 0.468, 0.1493, 0.1935], ["N", 0.7856, 0.7453, 0.7458], ["Ti", 0.9591, 0.0929, 0.0093], ["O", 0.7735, 0.0794, 0.3433], ["O", 0.7547, 0.6265, 0.9645], ["O", 0.9595, 0.6807, 0.0507], ["O", 0.9585, 0.9012, 0.3508], ["O", 0.1252, 0.5217, 0.1586], ["N", 0.1459, 0.0838, 0.0562], ["Ti", 0.2905, 0.1367, 0.1999], ["Hf", 0.3259, 0.8432, 0.2758], ["Ti", 0.8033, 0.3692, 0.7127], ["O", 0.6357, 0.9874, 0.1911], ["Ti", 0.4346, 0.0832, 0.7733], ["Ti", 0.6166, 0.4061, 0.2965], ["O", 0.498, 0.7721, 0.2542], ["Ti", 0.7048, 0.1016, 0.8435], ["Ti", 0.6401, 0.8363, 0.8372], ["Ti", 0.2677, 0.0599, 0.4727], ["O", 0.9232, 0.9703, 0.1266], ["O", 0.4736, 0.4248, 0.1834], ["O", 0.7738, 0.4787, 0.2882], ["Ti", 0.7936, 0.3006, 0.0835], ["N", 0.1128, 0.5712, 0.8947], ["O", 0.5606, 0.5702, 0.3295], ["N", 0.4439, 0.2322, 0.6859], ["N", 0.7696, 0.9373, 0.8993], ["Ti", 0.9908, 0.261, 0.543], ["Ti", 0.5913, 0.6112, 0.638], ["O", 0.0208, 0.3633, 0.4004], ["Ti", 0.2339, 0.9393, 0.9869], ["O", 0.9408, 0.2235, 0.1587], ["N", 0.7247, 0.6098, 0.5019], ["N", 0.7037, 0.2393, 0.7093], ["Ti", 0.0405, 0.3533, 0.1342], ["Hf", 0.3757, 0.4014, 0.7462], ["O", 0.6692, 0.393, 0.9911], ["Hf", 0.7949, 0.9101, 0.2499], ["Ti", 0.3084, 0.6014, 0.5437], ["Ti", 0.8918, 0.9155, 0.7805], ["Ti", 0.519, 0.9947, 0.0643], ["O", 0.1397, 0.8344, 0.0884], ["Ti", 0.072, 0.9248, 0.2264], ["N", 0.2046, 0.0138, 0.2945], ["N", 0.2268, 0.4893, 0.4416], ["Ti", 0.211, 0.2, 0.9376], ["Ti", 0.1289, 0.6535, 0.0455], ["Ti", 0.824, 0.741, 0.5747], ["O", 0.8956, 0.4437, 0.0914], ["Ti", 0.7927, 0.0144, 0.513], ["O", 0.4636, 0.4204, 0.9011], ["N", 0.0631, 0.3032, 0.9689], ["O", 0.8434, 0.3854, 0.5452], ["O", 0.2669, 0.558, 0.7159], ["O", 0.1587, 0.2154, 0.5305], ["N", 0.736, 0.8562, 0.4423], ["N", 0.8168, 0.1858, 0.9524], ["N", 0.5654, 0.9648, 0.737], ["N", 0.5455, 0.124, 0.9357], ["N", 0.6091, 0.0697, 0.5018], ["O", 0.5495, 0.8582, 0.977], ["N", 0.665, 0.2636, 0.1888], ["O", 0.2886, 0.0598, 0.8607], ["O", 0.2943, 0.6596, 0.1654], ["Ti", 0.1887, 0.3239, 0.3982], ["N", 0.5892, 0.2967, 0.4194], ["O", 0.5327, 0.6157, 0.0431], ["Ti", 0.8685, 0.5197, 0.4357], ["O", 0.4561, 0.5097, 0.6043], ["O", 0.1801, 0.7287, 0.5921], ["O", 0.0051, 0.0133, 0.8659], ["O", 0.9282, 0.8831, 0.5885], ["O", 0.9603, 0.5984, 0.2997], ["O", 0.3273, 0.2499, 0.0386], ["O", 0.3654, 0.0073, 0.6206], ["O", 0.7537, 0.7317, 0.2211], ["O", 0.2446, 0.79, 0.8798], ["O", 0.1771, 0.2845, 0.2258], ["O", 0.7936, 0.0303, 0.6906], ["O", 0.9808, 0.2994, 0.7149], ["Ti", 0.462, 0.6095, 0.1859], ["Ti", 0.1875, 0.6118, 0.306], ["O", 0.3336, 0.6832, 0.3972], ["N", 0.5337, 0.7556, 0.5422], ["O", 0.9537, 0.6434, 0.5302], ["N", 0.14, 0.7772, 0.3238], ["Ti", 0.5819, 0.2244, 0.5807], ["O", 0.5558, 0.6741, 0.7962], ["Ti", 0.6191, 0.5451, 0.9155], ["Ti", 0.5115, 0.9338, 0.56], ["Ti", 0.6218, 0.7261, 0.3925], ["Hf", 0.5134, 0.2928, 0.0497], ["N", 0.3549, 0.9583, 0.1082], ["O", 0.3997, 0.9483, 0.4099], ["O", 0.6773, 0.4865, 0.7402], ["O", 0.3216, 0.1968, 0.3787], ["Ti", 0.0665, 0.8302, 0.4928], ["O", 0.9229, 0.1253, 0.5125], ["O", 0.2192, 0.3259, 0.7993], ["Ti", 0.1655, 0.6961, 0.7722], ["Ti", 0.0663, 0.4041, 0.8329], ["O", 0.0075, 0.7651, 0.8005]]}, "run_times": ["r²SCAN and HSE06 on the channel's crystal in our DFT code (4 atoms): 11 s on 16 vCPUs (Intel Xeon).", "melt, quench and vibrations of the glass with PET-MAD, 6 runs (107 atoms): 2,542 to 2,657 s each on 4 vCPUs (AMD EPYC).", "r²SCAN relaxation of the glass in our DFT code, 5 runs (107 atoms): 123 to 407 s each on 16 vCPUs (AMD EPYC).", "levels of the glass in our DFT code, once with HSE06 and twice with dielectric-dependent PBE0, 5 runs (107 atoms): 309 to 614 s each on 16 vCPUs (AMD EPYC).", "r²SCAN relaxation of the glass in our DFT code, with no result: 246 s on 16 vCPUs (AMD EPYC).", "melt and quench of the insulator on the channel with PET-MAD, 10 runs (288 atoms): 973 to 1,714 s each on 16 vCPUs (AMD EPYC, Intel Xeon).", "r²SCAN relaxation of the stack in our DFT code, 10 runs (378 atoms): 378 to 1,213 s each on 16 vCPUs (AMD EPYC, Intel Xeon)."]}